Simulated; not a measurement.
{"formula": "Co3Ga2Ge", "space_group": "Cmmm", "property": "optical response and colour of a metal", "method": {"name": "r²SCAN", "program": "dft", "known_error": "In our tests on 21 metals, its reflectance near 633 nm missed the measured one by 4 percentage points in the median, but by 19 to 28 in copper, TiN and AuAl₂, and in an earlier test by 38 in VN."}, "notes": ["The spectrum is that of independent particles, without local fields or spin–orbit coupling. The free electrons' damping isn't calculated, but taken as 0.1 eV. The transitions between bands are smeared by 0.1 eV, and their lifetimes, which would smooth peaks and dips, are left out.", "A reflectance is a flat surface's at normal incidence, and the colour is that of its mirror reflection in daylight. They and ε are means over polarisations. The film is free-standing and has that mean ε, and the sunlight is AM1.5G. The sphere is far smaller than the wavelength, and a value for a range is a mean over photon energy.", "These are the figures of the magnetic order that is given, and can change much with that order. The plasma energy and colour can be far off if the moments are false.", "The lowest plasmon is taken as the first energy at which ε₁ rises through zero with an ε₂ under 2, or under 5 if that zero is sharp. The strongest peak of energy loss can lie far higher. Over 8 eV ε₁ often grazes zero, so the plasmon can be many eV wide, and another zero could have counted. Its energy hasn't been tested against measurement.", "The remaining notes are on the crystal's structure and ground state.", "r²SCAN puts the magnetic metals Cr, Fe and Co too low in energy beside many of their compounds, so one that has been made can seem unstable, most of all where that element is among its competing phases.", "r²SCAN can give a metal moments that are too large, or that the real one lacks, and can choose the wrong order."], "values": {"unscreened_plasma_energy_of_free_electrons_eV": 5.59, "least_unscreened_plasma_energy_over_polarisations_eV": 5.24, "polarisation_of_plasmon_and_onset": "none, as they are those of the mean ε", "lowest_plasmon_eV": 20.02, "interband_onset_eV": null, "reflectance_percent": {"450 nm": 47, "550 nm": 45, "633 nm": 44, "650 nm": 44}, "permittivity_at_633_nm": {"ε1": 5.4, "ε2": 15}, "interband_ε2": {"0.5 eV": 18, "0.75 eV": 8.2, "1 eV": 6.0, "1.25 eV": 7.5, "1.5 eV": 11, "2 eV": 15, "3 eV": 8.6, "5 eV": 14}, "colour_CIELAB": {"L*": 73, "a*": 1, "b*": -1, "C*": 1}, "sunlight_absorbed_by_an_opaque_piece_percent": 47, "daylight_through_a_10_nm_film_percent": 30, "width_of_hyperbolic_range_eV": 0.0, "absorption_of_a_small_sphere_in_water_um2_per_um3": {"400 to 700 nm": 18, "700 to 1350 nm": 9.9}, "mean_interband_ε2_from_800_to_2500_nm": 8.7}, "structure": {"cell": {"a": 4.045, "b": 12.151, "c": 2.857}, "sites": [["Co", "2a", 0, 0, 0], ["Co", "4i", 0, 0.3396, 0], ["Ga", "4j", 0, 0.1706, 0.5], ["Ge", "2c", 0.5, 0, 0.5]], "relaxed_in": "r²SCAN", "starting_structure": "a calculated one from the Alexandria database"}, "ground_state": {"method": "r²SCAN", "program": "dft", "energy_above_hull_meV_per_atom": 56, "magnetic_order": "ferromagnetic"}, "notes_on_the_results": {"notes": ["The DFT code chose how many empty bands to sum for the spectrum, and its ε₁ includes the higher ones' part at each photon energy. The spectrum's run starts from the saved density of an earlier SCF, which was checked to have the ground state's energy and moments. That SCF may have taken several tries, with other starts or solvers. Those count in the run's time, but not in its input, iterations or warnings.", "The free electrons' plasma energy is 5.59 eV (5.8 along a, 5.2 along b and 5.7 along c). The mean ε₁ first rises through zero at 1.37 eV, but with an ε₂ of 10 that is too damped to count as a plasmon. The lowest zero that is sharp, or has little loss, is the plasmon at 20.02 eV.", "Up to 8 eV, the mean ε₂ of the transitions between bands has local peaks of 16 at 2.1 eV and 23 at 6.2 eV. It is already over 1 at 0.3 eV, the lowest energy that is looked at, so no onset is given. A clear window, in which it stays under 1 just above the plasmon, is looked for only where the plasmon lies under 5 eV.", "Between 0.5 and 5 eV, a small sphere of it in water absorbs with its most prominent peak at 3.08 eV, where its cross-section for each volume is 32 μm² per μm³ and ε is 0.80 + 7.7i for the polarisation that absorbs most. The sphere's plasmon needs ε₁ near −3.5 and a small ε₂."]}, "run_times": {"this_property": ["r²SCAN single point with independent-particle optics (6 atoms, 1,152 k-points, k·p interpolation between the k-points, spin-polarised): 18 min on 16 vCPUs (Intel Xeon)."]}}